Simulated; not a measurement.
{"formula": "Sc4Te5S", "space_group": "C2/m", "property": "band gap", "method": {"name": "HSE06, without phonons or spin–orbit coupling, but for the values that name the coupling", "program": "dft", "known_error": "In our tests HSE06 closed several narrow gaps, of up to 0.3 eV, and an optical one of 0.75 eV. A zero can also be false where the real crystal has a lower symmetry."}, "notes": ["The calculation keeps the crystal's symmetry, so it could miss a gap that needs orbitals or charges to order, or atoms to pair."], "values": {"band_gap_eV": 0.0, "band_gap_with_spin_orbit_eV": 0.0}, "structure": {"cell": {"a": 17.528, "b": 3.977, "c": 8.124, "beta": 102.8}, "sites": [["Sc", "4i", 0.1618, 0, 0.5834], ["Sc", "4i", 0.4986, 0, 0.2582], ["Te", "2a", 0, 0, 0], ["Te", "4i", 0.3338, 0, 0.6741], ["Te", "4i", 0.3352, 0, 0.1658], ["S", "2c", 0, 0, 0.5]], "relaxed_in": "r²SCAN+rVV10", "starting_structure": "a calculated one from the Alexandria database"}, "ground_state": {"method": "r²SCAN+rVV10", "program": "dft", "energy_above_hull_meV_per_atom": 108, "band_gap_eV": 0.0, "band_gap_with_spin_orbit_eV": 0.0, "magnetic_order": "none"}, "notes_on_the_results": {"notes": ["The valence and conduction bands overlap, by at least 0.25 eV.", "When HSE06 is made self-consistent with spin–orbit coupling, any gap is still under 0.05 eV."]}, "run_times": {"this_property": ["HSE06 single point with band energies (10 atoms, 64 k-points, bands at 8 k-points): 4.2 min on 16 vCPUs (AMD EPYC).", "HSE06+SOC single point (10 atoms, 64 k-points): 1.8 h on 16 vCPUs (AMD EPYC).", "Together these used 31 vCPU-hours."]}}